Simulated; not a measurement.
{"formula": "Hf2BN", "space_group": "Cmcm", "property": "relaxed structure and formation energy", "method": {"name": "r²SCAN", "program": "dft", "known_error": "On compounds other than oxides and halides in our tests, it missed measured formation enthalpies by 0.06 eV per atom and volumes by 1.6% on average. Its competing phases and elements may have used any of our builds. Put on one zero, their energies agreed within 0.13 meV per atom in nine of ten, but about one magnetic run in fifty ended in another state."}, "notes": ["A learned potential took the relaxation's first steps, and DFT finished it. No distortion of lower symmetry was looked for, except any that an order of spins or orbitals brings, so the crystal may be unstable against one.", "The values with spin–orbit coupling rest on a further run, with no atom moved. All the others leave it out.", "The hull is built from a list of measured and predicted phases of these elements, in the same method. Most of those were relaxed by a learned potential and then loosely by DFT, which in a few left the potential's cell as it was.", "In our tests the cohesive energies of 22 transition metals missed by 0.4 eV per atom on average, and a compound carries its elements' errors in proportion.", "The states at the Fermi level are averaged over about 0.1 eV.", "A label such as Hf1 counts that element's sites, in the structure's order.", "The formation energy is relative to hcp Hf, α-rhombohedral B and N₂ molecules.", "Our list of phases has no other structure of this formula, so none was compared."], "values": {"formation_energy_eV_per_atom": -1.343, "energy_above_hull_meV_per_atom": 63, "cohesive_energy_eV_per_atom": 7.27, "band_gap_eV": 0.0, "states_at_fermi_level_per_eV_per_atom": 0.24, "unenhanced_sommerfeld_coefficient_mJ_per_K2_per_mol_of_atoms": 0.57, "density_g_per_cm3": 12.91, "volume_Å3_per_atom": 12.27, "magnetic_order": "none", "formation_energy_with_spin_orbit_eV_per_atom": -1.343, "band_gap_with_spin_orbit_eV": 0.0, "states_at_fermi_level_with_spin_orbit_per_eV_per_atom": 0.25, "dimensions_of_bonding": 3, "is_polar": false, "nearest_neighbours_Å": {"B–B": 1.84, "Hf–N": 2.18}, "neighbours": {"Hf1": "1 N at 2.20 Å, 6 B at 2.46 Å and 10 Hf at 3.11 to 3.34 Å", "Hf2": "5 N (1 at 2.18 and 4 at 2.30 Å), 1 B at 3.08 Å and 12 Hf at 3.16 to 3.34 Å [HfN₅B octahedron, uneven bonds]", "B": "2 B at 1.84 Å (119° apart) and 6 Hf at 2.46 Å", "N": "6 Hf (1 at 2.18, 1 at 2.20 and 4 at 2.30 Å)"}, "lowest_mixture_of_other_formulas": [{"formula": "Hf3N2", "space_group": "R-3m", "share_of_atoms": 0.625, "formation_energy_eV_per_atom": -1.608, "structure_is_from": "the Materials Project"}, {"formula": "HfB2", "space_group": "P6/mmm", "share_of_atoms": 0.375, "formation_energy_eV_per_atom": -1.07, "structure_is_from": "the Materials Project"}], "energy_above_that_mixture_meV_per_atom": 63}, "structure": {"cell": {"a": 3.335, "b": 18.516, "c": 3.18}, "sites": [["Hf", "4c", 0, 0.0721, 0.25], ["Hf", "4c", 0, 0.3083, 0.25], ["B", "4c", 0, 0.4748, 0.25], ["N", "4c", 0, 0.1908, 0.25]], "relaxed_in": "r²SCAN", "before_relaxation": {"source": "a calculated one from the Alexandria database", "space_group": "Cmcm", "cell": {"a": 3.345, "b": 18.662, "c": 3.179}, "sites": [["Hf", "4c", 0, 0.0721, 0.25], ["Hf", "4c", 0, 0.3077, 0.25], ["B", "4c", 0, 0.4754, 0.25], ["N", "4c", 0, 0.1906, 0.25]]}}, "notes_on_the_results": {"notes": ["Through its 1 N, Hf1 shares corners with 5 Hf (Hf–N–Hf 90 to 180°). Through its 5 N, Hf2 shares edges with 8 Hf, and corners with 9 Hf (Hf–N–Hf 90 to 180°). That count leaves out B.", "The relaxed crystal is itself among the listed phases, one from Alexandria.", "No lower state came from starting with parallel spins.", "Its electrons could fill whole bands, but these overlap the next by at least 0.93 eV."]}, "run_times": {"relaxation_and_ground_state": ["The learned potential PET-MAD, first guess at the structure, which DFT may not use (8 atoms): 10 s on 4 vCPUs (Intel Xeon).", "r²SCAN single point, 5 runs (8 atoms): from 7 s (96 k-points, spin-polarised) to 26 s (880 k-points) on 4 vCPUs, summing to 77 s.", "r²SCAN relaxation, 2 runs (8 atoms): 18 s (384 k-points, 6 steps) and 23 s (880 k-points, 5 steps) on 4 vCPUs.", "r²SCAN single point with band energies (8 atoms, 480 k-points, bands at 387 k-points): 34 s on 4 vCPUs (Intel Xeon 6975P-C).", "r²SCAN single point with density of states (8 atoms, 243 k-points, 1,944-point k-mesh for the density of states): 9 s on 4 vCPUs (Intel Xeon 6975P-C).", "r²SCAN+SOC single point with density of states (8 atoms, 243 k-points, 1,944-point k-mesh for the density of states): 72 s on 4 vCPUs (Intel Xeon 6975P-C).", "Together these used 16 vCPU-minutes."]}}